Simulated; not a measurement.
{"formula": "Pr2SiO4Te", "space_group": "Pbcm", "property": "lattice thermal conductivity", "of": {"temperature_K": 600}, "method": {"name": "the phonons' Boltzmann equation with three-phonon, four-phonon and isotope scattering, and wave-like tunnelling between branches, on forces from r²SCAN", "program": "Our DFT code, phono3py 4.13 and FourPhonon 1.3, with our own scripts for the force constants", "known_error": "In our test of r²SCAN near 300 K on 44 crystals that are bonded in three dimensions, it lay typically 13% above single crystals' measured values and 50% above polycrystals', and one in ten was off by a factor of 2."}, "notes": ["The conductivity is a mean over directions, for the perfect lattice as it is at 0 K, whether or not that survives to this temperature.", "The force constants were fitted to the forces in 46 randomly displaced supercells, with Born charges found by perturbation theory in our DFT code with r²SCAN.", "The strongest bonds set the cubic forces' share, which says little of a loosely held atom.", "The carriers' medians are weighted by the heat that each mode carries, and that of the free path needn't be the product of the other two. These medians follow whichever modes still carry the heat, so more scattering can raise them.", "Branches are counted from the lowest at each wavevector.", "The phonons' mesh has 147 wavevectors, and a listed mode's share of the heat is that of all its equivalent wavevectors together. The modes nearest Γ also stand for the longer waves that the mesh misses, so their shares, and those of the lowest frequencies, depend on the mesh.", "Tunnelling between branches is in the conductivity, and is left out of the shares of the heat and of the medians.", "The 4f levels of Pr, which scatter phonons and hold heat in a real crystal, are left out.", "An element's sites are numbered in the order in which the structure lists them.", "Wavevectors q are in the reciprocal axes of the conventional cell.", "Our tests of these vibrations against measurement had no crystal with a partly filled 4f shell in the core.", "The values leave out spin–orbit coupling.", "The remaining notes are on the crystal's structure and ground state.", "Pr is calculated as trivalent, with its 4f electrons held in the core, so their moment and levels are left out. Its PAW file is pslibrary's, regenerated with an added f projector that was set by agreement with VASP.", "Pr's filled 4f level can really lie above the anions' bands, and narrow the gap greatly.", "The gap in r²SCAN is usually too narrow, unless a real 4f level lies inside it.", "The ground state's values with spin–orbit coupling are our DFT code's without it, plus the changes that VASP finds in r²SCAN, since our DFT code can't add it with our PAW files that hold 4f electrons in the core."], "values": {"conductivity_W_per_m_K": 1.5, "conductivity_by_axis_W_per_m_K": {"a": 1.6, "b": 1.7, "c": 1.2}, "isotopically_pure_conductivity_W_per_m_K": 1.5, "conductivity_in_100_nm_grains_W_per_m_K": 1.3, "conductivity_by_axis_within_one_100_nm_grain_W_per_m_K": {"a": 1.4, "b": 1.5, "c": 1.1}, "frequency_below_which_heat_is_carried_in_100_nm_grains_cm-1": {"50%": 64, "90%": 276}, "percent_of_heat_by_the_lowest_three_branches_in_100_nm_grains": 43, "lattice_thermal_diffusivity_mm2_per_s": 0.65, "isochoric_heat_capacity_MJ_per_m3_K": 2.32, "heat_carriers": {"median_free_path_nm": 7.9, "median_speed_km_per_s": 2.1, "median_lifetime_ps": 3.5, "percent_of_heat_capacity_that_carries_half_the_heat": 1.2}, "frequency_below_which_heat_is_carried_cm-1": {"50%": 58, "90%": 250}, "percent_of_heat_by_frequency_cm-1": {"0 to 50": 42, "50 to 100": 32, "100 to 150": 9, "150 to 200": 5, "200 to 250": 2, "250 to 300": 2, "300 to 350": 1, "350 to 400": 0, "400 to 450": 2, "over 450": 4}, "percent_of_heat_by_branch": {"1": 18, "2": 18, "3": 13, "4": 5, "5": 2, "6": 3, "7 to 96": 40}, "modes_that_carry_the_most_heat": [{"branch": 3, "at": "q = (1/7, 0, 0)", "equivalent_wavevectors": 2, "frequency_cm-1": 43, "speed_km_per_s": 5.3, "lifetime_ps": 10.0, "percent_of_heat": 4.3}, {"branch": 3, "at": "q = (0, 1/7, 0)", "equivalent_wavevectors": 2, "frequency_cm-1": 33, "speed_km_per_s": 4.8, "lifetime_ps": 11, "percent_of_heat": 3.2}, {"branch": 2, "at": "q = (0, 1/7, 0)", "equivalent_wavevectors": 2, "frequency_cm-1": 19, "speed_km_per_s": 2.8, "lifetime_ps": 25, "percent_of_heat": 2.4}, {"branch": 1, "at": "q = (0, 1/7, 0)", "equivalent_wavevectors": 2, "frequency_cm-1": 18, "speed_km_per_s": 2.8, "lifetime_ps": 24, "percent_of_heat": 2.3}, {"branch": 2, "at": "q = (1/7, 0, 0)", "equivalent_wavevectors": 2, "frequency_cm-1": 21, "speed_km_per_s": 2.8, "lifetime_ps": 19, "percent_of_heat": 2.2}, {"branch": 1, "at": "q = (1/7, 1/7, 0)", "equivalent_wavevectors": 4, "frequency_cm-1": 28, "speed_km_per_s": 2.7, "lifetime_ps": 11, "percent_of_heat": 2.1}, {"branch": 1, "at": "q = (0, 1/7, 1/3)", "equivalent_wavevectors": 4, "frequency_cm-1": 33, "speed_km_per_s": 2.7, "lifetime_ps": 8.1, "percent_of_heat": 2.0}, {"branch": 2, "at": "q = (0, 0, 1/3)", "equivalent_wavevectors": 2, "frequency_cm-1": 28, "speed_km_per_s": 2.6, "lifetime_ps": 12, "percent_of_heat": 1.9}], "heat_capacity_weighted_anharmonic_linewidth_percent_of_frequency": 3.4, "cubic_forces_at_classical_thermal_displacements_percent_of_harmonic": 21, "four_phonon_percent_of_heat_carrying_phonons_scattering": 15, "tunnelling_percent_of_conductivity": 21}, "structure": {"cell": {"a": 6.373, "b": 7.293, "c": 11.302}, "sites": [["Pr", "4c", 0.1115, 0.25, 0], ["Pr", "4d", 0.3877, 0.5405, 0.25], ["Si", "4c", 0.6127, 0.25, 0], ["O", "8e", 0.234, 0.5794, 0.0356], ["O", "8e", 0.453, 0.2289, 0.614], ["Te", "4d", 0.0976, 0.9259, 0.25]], "relaxed_in": "r²SCAN", "starting_structure": "a measured one from the Crystallography Open Database"}, "ground_state": {"method": "r²SCAN", "program": "our DFT code", "energy_above_hull_meV_per_atom": 0, "magnetic_order_without_4f_moments": "none"}, "notes_on_the_results": {"notes": ["The conductivity would be 17% higher without four-phonon scattering, and unchanged in the relaxation-time approximation.", "Our own correction for the longest sound waves, which phono3py's mesh samples poorly, gives 11% of the conductivity.", "The grains' walls are taken to scatter every phonon. The conductivity in grains includes 0.31 W/(m K) of tunnelling, which was calculated again with the walls' scattering added to the modes' widths. The values by axis within one grain include tunnelling.", "Tunnelling isn't calculated again for the mean values without four-phonon scattering and with one isotope of each element, but is held at 0.31 W/(m K).", "By the fitted force constants, the lowest optical mode at Γ is 46 cm⁻¹, with 84% of its kinetic energy on Pr (84% on Pr1); and the lowest mode of the waves that double the cell, at q = (0, 0, 1/2), is 40 cm⁻¹, moving the atoms mostly along b, with 52% of its kinetic energy on Pr (31% on Pr1 and 20% on Pr2) and 36% on Te. A mode can be low because its atoms are heavy, so these shares needn't show which atom is held most loosely.", "A separate calculation of its harmonic spectrum, by frozen waves, found no imaginary mode at its own wavevectors."]}, "run_times": {"this_property": ["Drawing of randomly displaced supercells: 2 s on 4 vCPUs (AMD EPYC).", "Our DFT code, r²SCAN single point, 50 runs: from 11 s (96 atoms, 2 k-points) to 67 s (160 atoms, 6 k-points) on 16 vCPUs (AMD EPYC), summing to 22 min.", "Our DFT code, r²SCAN DFPT permittivity and Born charges with their ground state (32 atoms, 36 k-points, 192-point k-mesh for the field's response in a reduced basis): 7.9 min on 16 vCPUs (AMD EPYC).", "phono3py and FourPhonon, phonon Boltzmann transport with three-phonon scattering and randomly sampled four-phonon processes, after a fit of force constants to given forces (32 atoms, 147 three-phonon q-points): 6.7 min on 16 vCPUs (AMD EPYC).", "Together these used 9.8 vCPU-hours."]}}